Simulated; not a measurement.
{"formula": "Sc2CoZn16", "space_group": "R3m", "property": "orbital make-up of the electronic states", "method": {"name": "r²SCAN, with Löwdin's projections of the states", "program": "our DFT code", "known_error": "In our tests on 61 crystals, our DFT code and VASP agreed within 0.05 eV on a centre and 1 point on a share nine times in ten, but another choice of orbitals often changes a share by 10 to 60% of itself, and typically moves a centre by 0.1 eV, or by 0.3 for an early metal's d and 0.7 for a metal's p."}, "notes": ["Our DFT code projects the states on free atoms' orbitals, made orthogonal by Löwdin's method, and our own script averages over energy, so counts and shares are approximate.", "A shell's centre is the mean energy of the middle 80% of its filled states, over all its element's atoms, and its marks are the means around their 10% and 90% points. Its count includes its share of the bonds, so a formally empty shell has one too.", "In our tests against measurement (in arXiv:1505.05245 and arXiv:2007.11150), r²SCAN put the d states of Zn and Cd 1.6 to 3.2 eV too high.", "Energies are from the Fermi level, and states are counted down to −12 eV, or −17 for Sc 3d and Zn 3d. A shell may have gaps between its marks, so its centre is a mean and needn't be a level. Weight in a distant band can pull a mark far out, and the centre too.", "Densities of states are of both spins, and are converged to about 5%, except beside narrow peaks and in dips. Those at the Fermi level are averaged over about 0.1 eV, so beside a steep edge they take in its tail.", "The d shell of Sc is wide enough to take in part of the neighbours' states, so its weight in the filled states and at the Fermi level can be too high.", "The remaining notes are on the crystal's structure and ground state.", "r²SCAN puts the magnetic metals Cr, Fe and Co too low in energy beside many of their compounds, so one that has been made can seem unstable, most of all where that element is among its competing phases.", "r²SCAN can give a metal moments that are too large, or that the real one lacks, and can choose the wrong order."], "caution": "Some of these results are doubtful; see the notes after them.", "values": {"filled_shells": {"Sc 3d": {"electrons_per_atom": 2.3, "centre_eV": -1.52, "lower_mark_eV": -5.6, "upper_mark_eV": -0.2}, "Co 3d": {"electrons_per_atom": 7.9, "centre_eV": -2.17, "lower_mark_eV": -3.7, "upper_mark_eV": -0.8}, "Zn 3d": {"electrons_per_atom": 10.0, "centre_eV": -7.79, "lower_mark_eV": -8.5, "upper_mark_eV": -7.2}}, "states_at_the_fermi_level_per_eV_per_atom": 0.33, "mean_states_per_eV_per_atom_in_ranges_from_the_fermi_level": {"−1.5 to 0 eV": 0.42, "−0.3 to 0 eV": 0.41, "0 to 0.3 eV": 0.27, "0 to 1.5 eV": 0.28}, "shares_at_the_fermi_level_percent": {"Sc 3d": 33, "Co 3d": 11, "Zn 3d": 2, "the rest": 54}, "states_at_the_fermi_level_per_eV_per_atom_of_its_element": {"Sc 3d": 1.05, "Co 3d": 0.71, "Zn 3d": 0.008}}, "structure": {"cell": {"a": 8.705, "c": 12.808}, "sites": [["Sc", "3a", 0, 0, 0], ["Sc", "3a", 0, 0, 0.3409], ["Co", "3a", 0, 0, 0.5678], ["Zn", "3a", 0, 0, 0.7663], ["Zn", "9b", 0.1619, 0.8381, 0.4982], ["Zn", "9b", 0.1637, 0.8363, 0.1481], ["Zn", "9b", 0.1731, 0.8269, 0.8484], ["Zn", "18c", 0.0376, 0.3706, 0.3311]], "relaxed_in": "r²SCAN", "starting_structure": "a calculated one from the Alexandria database"}, "ground_state": {"method": "r²SCAN", "program": "our DFT code", "energy_above_hull_meV_per_atom": 26, "magnetic_order": "antiferromagnetic"}, "notes_on_the_results": {"notes": ["Within 1.5 eV of the Fermi level the density of states, per eV and atom and averaged over about 0.1 eV, is highest (0.51) at the lower end of that range. Within 1.5 eV of the Fermi level it is lowest (0.24) at +1.10 eV.", "The rest of the states lies in shells that aren't named, such as most elements' outer s, or in no orbital, as between the atoms. At the Fermi level it is so large that the named shells are a poor description. Most metals' empty p shells aren't projected on, so their neighbours' counts and shares take in part of that weight."]}, "run_times": {"this_property": ["Our DFT code, r²SCAN single point with density of states (38 atoms, 5×5×5 k-mesh, 9×9×9 k-mesh for the density of states, spin-polarised): 10 min on 16 vCPUs (AMD EPYC)."]}}